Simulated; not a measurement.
{"formula": "C9H10O2", "space_group": "P2_1", "property": "Bader charges", "method": {"name": "r²SCAN+rVV10, with Bader's analysis of the density", "program": "our DFT code", "known_error": "In our tests on over 100 crystals, our DFT code's and VASP's mean charges of an element differed by 0.01 e in the median, and by about 0.3 e at most, in perchlorates, where our DFT code's match a calculation with all the electrons."}, "notes": ["Sites are numbered by element in the order of the structure's list, and are given only where an element's atoms differ by 0.05 e or more.", "A Bader charge is not an oxidation state: in a salt it's usually smaller, and in an alloy it also counts how the atoms share the space.", "Our own script averages the atoms' charges, and gives any maximum of the density on a bond between two like atoms of a non-metal or metalloid to those atoms.", "The remaining notes are on the crystal's structure and ground state.", "In a crystal of molecules, the gap in r²SCAN+rVV10 was typically 35 to 45% narrower than by G₀W₀ in our tests."], "structure": {"cell": {"a": 6.284, "b": 7.071, "c": 8.45, "beta": 100}, "sites": [["C", "2a", 0.0342, 0, 0.1338], ["C", "2a", 0.0659, 0.4662, 0.5363], ["C", "2a", 0.099, 0.4747, 0.3779], ["C", "2a", 0.1939, 0.537, 0.8343], ["C", "2a", 0.215, 0.5486, 0.6581], ["C", "2a", 0.2817, 0.5625, 0.3401], ["C", "2a", 0.3461, 0.3841, 0.9108], ["C", "2a", 0.3959, 0.6398, 0.6187], ["C", "2a", 0.4309, 0.6459, 0.4609], ["H", "2a", -0.0204, 0.413, 0.2841], ["H", "2a", 0.0359, -0.0004, 0.0049], ["H", "2a", 0.0765, 0.8955, 0.4367], ["H", "2a", 0.0969, 0.8648, 0.1833], ["H", "2a", 0.1426, 0.1117, 0.1884], ["H", "2a", 0.2557, 0.6688, 0.8922], ["H", "2a", 0.308, 0.5667, 0.2166], ["H", "2a", 0.3859, 0.1132, 0.9204], ["H", "2a", 0.4266, 0.2157, 0.5671], ["H", "2a", 0.5094, 0.7078, 0.713], ["O", "2a", 0.287, 0.2128, 0.8628], ["O", "2a", 0.4888, 0.9153, 0.9908]], "relaxed_in": "r²SCAN+rVV10", "starting_structure": "a measured one from the Crystallography Open Database"}, "values": {"mean_charges_e": {"C": 0.16, "H": 0.11, "O": -1.25}, "charges_of_unlike_sites_e": {"C1": -0.02, "C2": -0.03, "C3": -0.03, "C4": 0.04, "C5": -0.04, "C6": -0.05, "C7": 1.65, "C8": -0.05, "C9": -0.04, "H1": 0.04, "H2": 0.02, "H3": 0.07, "H4": 0.04, "H5": 0.02, "H6": 0.06, "H7": 0.04, "H8": 0.66, "H9": 0.07, "H10": 0.05}, "mean_basin_volumes_Å3": {"C": 10.0, "H": 6.1, "O": 16.9}}, "ground_state": {"method": "r²SCAN+rVV10", "program": "our DFT code", "energy_above_hull_meV_per_atom": 134, "magnetic_order": "none"}, "run_times": {"this_property": ["Our DFT code, r²SCAN+rVV10 single point with Bader charges (42 atoms, 120 k-points): 24 s on 16 vCPUs (AMD EPYC)."]}}